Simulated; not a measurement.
{"formula": "CaTiO3", "space_group": "Pnma", "property": "point defect", "of": {"defect": "interstitial Ca"}, "method": {"name": "r²SCAN supercell at one k-point, searched from several starting structures in PBEsol, relaxed in VASP, given its energies by single points in our DFT code, corrected for its size, and set against HSE06's band edges", "program": "VASP 6.6.1 for the supercells' structures, with our DFT code for their energies, our DFT code for the band edges and the permittivity, and pydefect 0.10.1 for the correction", "known_error": "This sort of defect wasn't checked systematically, but donors' levels deeper than 0.1 eV were 0.4 eV from measured ones on average, and anion vacancies' 0.6 eV; formation energies were 0.5 eV off for Schottky and Frenkel pairs, nearly all in halides, and a like calculation of neutral oxygen vacancies was 0.8 eV off. All those tests but the oxygen vacancies' had VASP's energies for the supercells, and not our DFT code's. The cells weren't relaxed again in our DFT code, which would usually change the energies only slightly."}, "notes": ["Only its likeliest places were calculated, so a lower one may have been missed. Only the nearest neighbours are listed, so longer bonds may be left out. In such a compound of Ti, HSE06's gap may be too wide as well as too narrow, and the levels' depths err with it. The edges' error also passes into the formation energies of charged states, and of those with a shallow or localised carrier.", "The remaining notes are on the crystal's structure and ground state.", "The gap in r²SCAN is typically 20 to 30% too narrow, by our tests."], "caution": "Some of these results are doubtful; see the notes after them.", "structure": {"cell": {"a": 5.451, "b": 7.624, "c": 5.362}, "sites": [["Ca", "4c", 0.042, 0.25, 0.4913], ["Ti", "4a", 0, 0, 0], ["O", "4c", 0.481, 0.25, 0.5768], ["O", "8d", 0.21, 0.5403, 0.7094]], "relaxed_in": "r²SCAN", "starting_structure": "a measured one from the Crystallography Open Database"}, "values": {"host_band_gap_eV": 3.92, "stable_charges": null, "transition_levels": [{"charges": "+2/+1", "above_valence_band_eV": 3.92, "below_conduction_band_eV": 0.0, "kind": "shallow donor"}, {"charges": "+1/0", "above_valence_band_eV": 3.92, "below_conduction_band_eV": 0.0, "kind": "shallow donor"}], "formation_energy_with_fermi_level_at_valence_band_top_eV": {"+2": -3.45, "+1": 0.47, "0": 4.39}, "formation_energy_with_fermi_level_in_mid_gap_eV": 0.47, "growth_for_these_energies": {"favours_the_defect": "most", "chemical_potentials_from_elements_at_0_K_eV": {"Ca": -1.31}, "in_equilibrium_with": ["solid TiO from the Materials Project", "solid Ca₂TiO₄ (structure by analogy)"]}, "opposite_growth": {"chemical_potentials_from_elements_at_0_K_eV": {"Ca": -6.1}, "in_equilibrium_with": ["O₂ gas at 1000 K and 1 bar", "solid CaTi₂O₅ (structure by analogy)"], "adds_to_formation_energy_eV": 4.79}}, "ground_state": {"method": "r²SCAN", "program": "our DFT code", "energy_above_hull_meV_per_atom": 0, "magnetic_order": "none"}, "notes_on_the_results": {"notes": ["By its imaginary polar vibration the perfect crystal would distort at 0 K, and these numbers are for the undistorted form.", "Charges from +2 to 0 were calculated, in a supercell of 80 atoms whose images lie 10.7 Å apart. There, at one mean-value k-point, away from Γ, VASP relaxed six defect structures with PBEsol, and then, with r²SCAN, the best at each charge that the defect held. A relaxation stops, often at its first step in the second functional, once it is predicted to gain under 4 meV more in the first or 8 meV in the second, and that gain is counted. One that runs out of steps may have up to 50 meV left. The size correction (after Kumagai and Oba) uses a static permittivity taken as over 200. In our DFT code's perturbation theory with r²SCAN a polar vibration is imaginary, at 34i cm⁻¹, so the crystal has no static permittivity of its own, and that vibration is taken as real and very soft.", "Aligned by the mean electrostatic potential, HSE06's valence-band top lies 0.67 eV below r²SCAN's, and its conduction-band bottom 0.44 eV above r²SCAN's, whose gap is 2.81 eV with the supercell's settings. Unless it is said below, a deep level stays put while those edges move, so its depth changes by that edge's shift.", "The formation energies and levels are from single points in our DFT code with r²SCAN, at the same k-point, on the structures that VASP relaxed: the perfect cell's and the defect's at a charge of +2. The elements' energies are our DFT code's too, as the chemical potentials are. The structures, the spins, the orbitals that decide which states count and the band masses are VASP's. So are r²SCAN's own gap and band edges above.", "The level (+2/+1) is shallow: no deeper state of its electron was found by a search that began in PBEsol, and a hydrogen-like model with a calculated band mass of 0.87 free-electron masses binds it by under 0.01 eV. The level (+1/0) is shallow: no deeper state of its electron was found by a search that began in PBEsol, and a hydrogen-like model with a calculated band mass of 0.87 free-electron masses binds it by under 0.01 eV.", "At a charge of +2, it has 6 O at 2.14 to 2.35 Å and 1 Ca at 2.36 Å, and one Ca atom has moved 1.0 Å away from it.", "From its element at 0 K, whatever else that would form, it costs 1.31 eV less.", "No run was made at a negative charge, since the search stops where PBEsol shows no level of the defect's own for more electrons, so such a state isn't ruled out.", "A separate search, for the crystal's doping limits, found this defect lower, with a formation energy at the valence-band top of −3.62 eV at a charge of +3 (for a charged state, that is VASP's energy plus the two codes' difference in this study). So which charges are stable isn't settled, nor is any level or energy that this undercuts.", "These numbers aren't settled, and are only for information. The charges that came out stable are +2, +1 and 0.", "O₂ is taken as no richer than at 1000 K and 1 bar, and all else is at 0 K. With the Fermi level less than 1.73 eV above the valence-band top its energy is below zero, so it would form until it had pushed the Fermi level back."]}, "run_times": {"this_property": ["Our DFT code, r²SCAN single point, 3 runs: from 8 s (20 atoms, 36 k-points) to 87 s (80 atoms, 1 k-point) on 4 vCPUs, summing to 2.9 min.", "Our DFT code, HSE06 single point with band energies (20 atoms, 54 k-points, bands at 3 k-points): 67 s on 16 vCPUs (AMD EPYC).", "Our DFT code, r²SCAN single point with band energies (20 atoms, 96 k-points, bands at 4 k-points): 17 s on 4 vCPUs (AMD EPYC).", "Our DFT code, r²SCAN DFPT Γ-point phonons, permittivity and Born charges with their ground state (20 atoms, 72 k-points, further k-points of its own for the field's response): 75 s on 16 vCPUs (AMD EPYC).", "Our DFT code, r²SCAN DFPT Γ-point phonons with their ground state (20 atoms, 280 k-points): 2.1 min on 16 vCPUs (AMD EPYC).", "pydefect, finite-size charge corrections, 7 runs: 2 to 3 s each on 4 vCPUs, summing to 16 s.", "Its runs, timed or not, include those on the perfect crystal, and any on an element, but not those behind its hull of competing phases."]}}